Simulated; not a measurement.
{"series": "Ions by the loss of H from SiHClIₙ, in the gas", "what_changes": "the number of I ligands, n", "about": "These values are gathered from the members' own records, and the series may have further members that aren't given here. A pair of members is compared in the methods that have both. The methods disagree on it if two put it in opposite orders, each by more than any stated margin, and it's otherwise too close to tell if one is within that margin. Signs are counted likewise. A percentage is null where the mean size is within the margin. Agreement between methods doesn't show that they're right.", "quantities": [{"quantity": "the threshold at 0 K of dissociative attachment, with the electron on what is lost, in eV", "methods_and_checks": ["A threshold is the least energy that an electron has to bring for the parts at rest, with no barrier or resonance calculated, and a negative one means that the step gives out energy. Single points in PySCF, in a triple-zeta basis with diffuse functions (quadruple zeta for CCSD(T)), on ωB97X-D3(BJ) structures, with a shared spin–orbit shift and, unless the value is vertical, zero-point energy. A member may never have been made. Each ion has the lowest form that any start reached. Other isomers weren't searched for, and may lie lower. Thresholds of attachment aren't checked against measurements."], "members": [{"member": "e⁻ + SiHCl → SiCl + H⁻", "ωB97M-V": 2.38, "PBE0-D3(BJ)": 2.36, "r²SCAN-D4": 2.28, "B2GP-PLYP-D3(BJ)": 2.5, "CCSD(T)": 2.38}, {"member": "e⁻ + SiHClI → SiClI + H⁻", "ωB97M-V": 1.17, "PBE0-D3(BJ)": 1.53, "r²SCAN-D4": 1.57, "B2GP-PLYP-D3(BJ)": 1.53, "CCSD(T)": 1.33}, {"member": "e⁻ + SiHClI2 → SiClI2 + H⁻", "ωB97M-V": 2.9, "PBE0-D3(BJ)": 2.84, "r²SCAN-D4": 2.74, "B2GP-PLYP-D3(BJ)": 3.01, "CCSD(T)": 2.94}], "agreement": {"margin": 0.05, "all methods": {"on_each_member's_sign": {"agree": 3, "disagree": 0}, "on_each_pair's_order": {"agree": 3, "disagree": 0}}, "PBE0-D3(BJ) against ωB97M-V": {"on_each_member's_sign": {"agree": 3, "disagree": 0}, "on_each_pair's_order": {"agree": 3, "disagree": 0}, "mean_difference": 0.0933, "mean_absolute_difference_as_percent_of_the_mean_size": 6.8, "mean_absolute_difference_in_changes_between_members_as_percent_of_their_mean_size": 24.3}, "r²SCAN-D4 against ωB97M-V": {"on_each_member's_sign": {"agree": 3, "disagree": 0}, "on_each_pair's_order": {"agree": 3, "disagree": 0}, "mean_difference": 0.0467, "mean_absolute_difference_as_percent_of_the_mean_size": 10.2, "mean_absolute_difference_in_changes_between_members_as_percent_of_their_mean_size": 32.4}, "B2GP-PLYP-D3(BJ) against ωB97M-V": {"on_each_member's_sign": {"agree": 3, "disagree": 0}, "on_each_pair's_order": {"agree": 3, "disagree": 0}, "mean_difference": 0.197, "mean_absolute_difference_as_percent_of_the_mean_size": 9.1, "mean_absolute_difference_in_changes_between_members_as_percent_of_their_mean_size": 14.5}, "CCSD(T) against ωB97M-V": {"on_each_member's_sign": {"agree": 3, "disagree": 0}, "on_each_pair's_order": {"agree": 3, "disagree": 0}, "mean_difference": 0.0667, "mean_absolute_difference_as_percent_of_the_mean_size": 3.1, "mean_absolute_difference_in_changes_between_members_as_percent_of_their_mean_size": 9.2}}}, {"quantity": "the threshold at 0 K of dissociative ionisation, in eV", "methods_and_checks": ["A threshold is the least energy that an electron has to bring for the parts at rest, with no barrier or resonance calculated, and a negative one means that the step gives out energy. Single points in PySCF, in a triple-zeta basis with diffuse functions (quadruple zeta for CCSD(T)), on ωB97X-D3(BJ) structures, with a shared spin–orbit shift and, unless the value is vertical, zero-point energy. A member may never have been made. Each ion has the lowest form that any start reached. Other isomers weren't searched for, and may lie lower. The check that follows covers only the members that are marked as within it. On 16 measured thresholds of dissociative ionisation (of halomethanes, three hydrides and three carbonyls), ωB97M-V is off by a mean of 0.25 eV (2.1%), which passes the limit of 3% that was set beforehand, as do its trends."], "members": [{"member": "e⁻ + SiHCl → SiCl⁺ + H + 2 e⁻", "ωB97M-V": 10.26, "PBE0-D3(BJ)": 10.39, "r²SCAN-D4": 10.44, "B2GP-PLYP-D3(BJ)": 10.28, "CCSD(T)": 10.4}, {"member": "e⁻ + SiHClI → SiClI⁺ + H + 2 e⁻", "ωB97M-V": 11.05, "PBE0-D3(BJ)": 11.07, "r²SCAN-D4": 11.09, "B2GP-PLYP-D3(BJ)": 11.02, "CCSD(T)": 11.13}, {"member": "e⁻ + SiHClI2 → SiClI2⁺ + H + 2 e⁻", "ωB97M-V": 11.02, "PBE0-D3(BJ)": 10.9, "r²SCAN-D4": 10.91, "B2GP-PLYP-D3(BJ)": 10.87, "CCSD(T)": 11.02}], "agreement": {"margin": 0.05, "all methods": {"on_each_member's_sign": {"agree": 3, "disagree": 0}, "on_each_pair's_order": {"agree": 2, "disagree": 0, "too_close_to_tell": 1}}, "PBE0-D3(BJ) against ωB97M-V": {"on_each_member's_sign": {"agree": 3, "disagree": 0}, "on_each_pair's_order": {"agree": 2, "disagree": 0, "too_close_to_tell": 1}, "mean_difference": 0.01, "mean_absolute_difference_as_percent_of_the_mean_size": 0.8, "mean_absolute_difference_in_changes_between_members_as_percent_of_their_mean_size": 31.6}, "r²SCAN-D4 against ωB97M-V": {"on_each_member's_sign": {"agree": 3, "disagree": 0}, "on_each_pair's_order": {"agree": 2, "disagree": 0, "too_close_to_tell": 1}, "mean_difference": 0.0367, "mean_absolute_difference_as_percent_of_the_mean_size": 1.0, "mean_absolute_difference_in_changes_between_members_as_percent_of_their_mean_size": 36.7}, "B2GP-PLYP-D3(BJ) against ωB97M-V": {"on_each_member's_sign": {"agree": 3, "disagree": 0}, "on_each_pair's_order": {"agree": 2, "disagree": 0, "too_close_to_tell": 1}, "mean_difference": -0.0533, "mean_absolute_difference_as_percent_of_the_mean_size": 0.6, "mean_absolute_difference_in_changes_between_members_as_percent_of_their_mean_size": 21.5}, "CCSD(T) against ωB97M-V": {"on_each_member's_sign": {"agree": 3, "disagree": 0}, "on_each_pair's_order": {"agree": 2, "disagree": 0, "too_close_to_tell": 1}, "mean_difference": 0.0733, "mean_absolute_difference_as_percent_of_the_mean_size": 0.7, "mean_absolute_difference_in_changes_between_members_as_percent_of_their_mean_size": 17.7}}}, {"quantity": "the threshold at 0 K of dissociative attachment, with the electron on what remains, in eV", "methods_and_checks": ["A threshold is the least energy that an electron has to bring for the parts at rest, with no barrier or resonance calculated, and a negative one means that the step gives out energy. Single points in PySCF, in a triple-zeta basis with diffuse functions (quadruple zeta for CCSD(T)), on ωB97X-D3(BJ) structures, with a shared spin–orbit shift and, unless the value is vertical, zero-point energy. A member may never have been made. Each ion has the lowest form that any start reached. Other isomers weren't searched for, and may lie lower. Thresholds of attachment aren't checked against measurements."], "members": [{"member": "e⁻ + SiHCl → SiCl⁻ + H", "ωB97M-V": 2.03, "PBE0-D3(BJ)": 1.64, "r²SCAN-D4": 1.59, "B2GP-PLYP-D3(BJ)": 1.84, "CCSD(T)": 1.88}, {"member": "e⁻ + SiHClI → SiClI⁻ + H", "ωB97M-V": 0.5, "PBE0-D3(BJ)": 0.5, "r²SCAN-D4": 0.59, "B2GP-PLYP-D3(BJ)": 0.55, "CCSD(T)": 0.54}, {"member": "e⁻ + SiHClI2 → SiClI2⁻ + H", "ωB97M-V": 0.39, "PBE0-D3(BJ)": 0.38, "r²SCAN-D4": 0.46, "B2GP-PLYP-D3(BJ)": 0.44, "CCSD(T)": 0.49}], "agreement": {"margin": 0.05, "all methods": {"on_each_member's_sign": {"agree": 3, "disagree": 0}, "on_each_pair's_order": {"agree": 2, "disagree": 0, "too_close_to_tell": 1}}, "PBE0-D3(BJ) against ωB97M-V": {"on_each_member's_sign": {"agree": 3, "disagree": 0}, "on_each_pair's_order": {"agree": 3, "disagree": 0}, "mean_difference": -0.133, "mean_absolute_difference_as_percent_of_the_mean_size": 13.7, "mean_absolute_difference_in_changes_between_members_as_percent_of_their_mean_size": 23.8}, "r²SCAN-D4 against ωB97M-V": {"on_each_member's_sign": {"agree": 3, "disagree": 0}, "on_each_pair's_order": {"agree": 3, "disagree": 0}, "mean_difference": -0.0933, "mean_absolute_difference_as_percent_of_the_mean_size": 20.5, "mean_absolute_difference_in_changes_between_members_as_percent_of_their_mean_size": 32.3}, "B2GP-PLYP-D3(BJ) against ωB97M-V": {"on_each_member's_sign": {"agree": 3, "disagree": 0}, "on_each_pair's_order": {"agree": 3, "disagree": 0}, "mean_difference": -0.03, "mean_absolute_difference_as_percent_of_the_mean_size": 9.9, "mean_absolute_difference_in_changes_between_members_as_percent_of_their_mean_size": 14.6}, "CCSD(T) against ωB97M-V": {"on_each_member's_sign": {"agree": 3, "disagree": 0}, "on_each_pair's_order": {"agree": 2, "disagree": 0, "too_close_to_tell": 1}, "mean_difference": -0.00333, "mean_absolute_difference_as_percent_of_the_mean_size": 9.9, "mean_absolute_difference_in_changes_between_members_as_percent_of_their_mean_size": 15.2}}}]}